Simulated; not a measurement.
{"formula": "ZnSnSb2", "space_group": "I-42d", "property": "point defect", "of": {"defect": "Al on Sn's site"}, "method": {"name": "HSE06 supercell at one k-point, with the atoms held where r²SCAN+rVV10 left them after a search in PBEsol, and corrected for its size", "program": "VASP 6.6.1, with our DFT code for the band gap and the permittivities, and pydefect 0.10.1 for the correction", "known_error": "Only two deep acceptors' levels were checked, which were 0.06 and 0.13 eV deeper than measured."}, "notes": ["Only the nearest neighbours are listed, so longer bonds may be left out.", "A shallow level's depth isn't the hybrid's own, since the model takes its mass and permittivity from the study in r²SCAN.", "The remaining notes are on the crystal's structure and ground state.", "With spin–orbit coupling a gap in r²SCAN+rVV10 is usually too narrow, so it needn't be nearer the real one than the gap without."], "caution": "Some of these results are doubtful; see the notes after them.", "values": {"host_band_gap_eV": 0.57, "stable_charges": [0, -1], "transition_levels": [{"charges": "0/-1", "above_valence_band_eV": 0.02, "below_conduction_band_eV": 0.56, "kind": "shallow acceptor"}]}, "structure": {"cell": {"a": 6.277, "c": 12.607}, "sites": [["Zn", "4a", 0, 0, 0], ["Sn", "4b", 0, 0, 0.5], ["Sb", "8d", 0.2234, 0.25, 0.125]], "relaxed_in": "r²SCAN+rVV10", "starting_structure": "a calculated one from the Materials Project"}, "ground_state": {"method": "r²SCAN+rVV10", "program": "our DFT code", "energy_above_hull_meV_per_atom": 0, "magnetic_order": "none"}, "notes_on_the_results": {"notes": ["Charges from +1 to −1 were calculated, in a supercell of 48 atoms whose images lie 11.8 Å apart. There, at one mean-value k-point, away from Γ, VASP relaxed six defect structures with PBEsol, and then, with r²SCAN+rVV10, the best at each charge that the defect held. A relaxation stops, often at its first step in the second functional, once it is predicted to gain under 4 meV more in the first or 8 meV in the second, and that gain is counted. One that runs out of steps may have up to 50 meV left. The size correction (after Kumagai and Oba) uses a static permittivity of 15.2 to 15.4 by axis, from our DFT code's perturbation theory with r²SCAN. That functional gives this crystal a direct gap of only 0.26 eV, so the permittivity is a rough one, from a coarse k-mesh that avoids the points of high symmetry.", "VASP then ran HSE06 on two of the defect's structures and on the perfect cell, with the atoms held. Those are the states that were stable in r²SCAN or might become so, and the hybrid hasn't tested any other charge. The valence-band top is the perfect cell's highest level, moved by r²SCAN's step from its k-point to the true top, and the gap of 0.6 eV is HSE06's by our DFT code. Spin–orbit coupling is left out, and may narrow that gap by up to a few tenths of an eV.", "As the Fermi level rises through the gap, the defect's charge goes from 0 to −1. (0/−1) is shallow: no deeper state of its hole was found, and a hydrogen-like model with a calculated band mass of 0.28 free-electron masses binds it by roughly 0.016 eV. No positive state was found to be stable in the gap.", "Counting from the valence-band top, the study from r²SCAN+rVV10's energies, in the same gap, has (0/−1) shallow, about 0.016 eV from the valence-band top by a hydrogen-like model.", "At a charge of −1, it has 4 Sb at 2.68 Å, where Sn had 4 Sb at 2.82 Å.", "In HSE06 some of the charge is in a band at a charge of 0, so that state is left out.", "These further numbers aren't settled. A state at a charge of 0 isn't counted, since some of the charge is in a band. If it is counted, then by HSE06's own states, at 0 and −1, (0/−1) lies 0.26 eV inside the valence band. The energy of so spread a hole depends on the cell. At its one k-point, the perfect crystal's highest filled level lies 0.50 eV below the valence-band top, and the hole gains up to 0.09 eV by exchange with itself.", "The remaining notes are on the crystal's structure and ground state.", "In r²SCAN+rVV10, a gap as narrow as this crystal's is often half the real one, or less."]}, "run_times": {"this_property": ["Our DFT code, r²SCAN single point, 2 runs (8 atoms): 7 s (36 k-points) and 10 s (147 k-points) on 4 vCPUs (AMD EPYC).", "Our DFT code, r²SCAN single point with band energies, 5 runs (8 atoms): from 10 s (75 k-points, bands at 4 k-points) to 23 s (5×5×5 k-mesh, bands at 61 k-points) on 4 vCPUs (AMD EPYC), summing to 68 s.", "Our DFT code, HSE06 single point with band energies, 2 runs (8 atoms, 75 k-points, bands at 3 k-points): 73 s to 1.9 min each on 16 vCPUs (AMD EPYC).", "Our DFT code, r²SCAN DFPT permittivity and Born charges with their ground state (8 atoms, 32 k-points): 4.1 min on 4 vCPUs (AMD EPYC).", "Our DFT code, r²SCAN DFPT Γ-point phonons with their ground state (8 atoms, 32 k-points): 21 min on 4 vCPUs (AMD EPYC).", "pydefect, finite-size charge corrections, 6 runs: 2 s each on 4 vCPUs, summing to 12 s.", "Its runs, timed or not, include those on the perfect crystal, and the semilocal search for the defect's structures."]}}